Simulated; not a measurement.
{"formula": "SrRuO3", "space_group": "Pnma", "property": "dilute substitutional solute", "of": {"solute": "Cr"}, "method": {"name": "r²SCAN supercell, relaxed in a fixed cell and corrected for its strain", "program": "dft", "known_error": "In pure non-magnetic metals, plain r²SCAN missed 22 measured heats of solution by 0.13 eV on average and up to 0.5, 32 changes of volume by 0.6 Å³ and up to 3.8, with transition metals' the worst, and 18 bindings with a vacancy by 0.07 eV and up to 0.2, and all three heats at saturation were 0.3 to 0.7 eV too high; no compound was checked; no magnet was checked in this functional."}, "notes": ["One atom of Cr took the place of one of Ru or Sr or O in a ferromagnetic supercell of 80 atoms that repeats every 11.1 Å, and the atoms were relaxed in the fixed cell. Each of four unlike sites was calculated.", "No site between the atoms was calculated. Each relaxation kept its starting symmetry, so a lower form with less would have been missed. Zero-point motion and the entropy of vibrations are left out.", "An element's sites are numbered in the order in which the structure lists them.", "The remaining notes are on the crystal's structure and ground state.", "Without a U, r²SCAN can turn an insulating oxide or halide with moments into a metal.", "r²SCAN can give a metal moments that are too large, or that the real one lacks, and can choose the wrong order."], "caution": "The crystal's structure or ground state is in some doubt; see the notes after the results.", "values": {"replaces": "Ru", "heat_of_solution_from_its_element_eV": -4.88, "chemical_potential_of_the_replaced_atom_for_that_heat_from_its_element_eV": -1.27, "heat_of_solution_at_saturation_eV": 0.13, "change_of_volume_Å3_per_solute_atom": -3.6, "solute_moment_μB": -2.2}, "structure": {"cell": {"a": 5.544, "b": 7.846, "c": 5.579}, "sites": [["Sr", "4c", 0.0231, 0.25, 0.4966], ["Ru", "4a", 0, 0, 0], ["O", "4c", 0.4957, 0.25, 0.5564], ["O", "8d", 0.2208, 0.5294, 0.721]], "relaxed_in": "r²SCAN", "starting_structure": "a calculated one from the Materials Project"}, "ground_state": {"method": "r²SCAN", "program": "dft", "energy_above_hull_meV_per_atom": 0, "magnetic_order": "ferromagnetic"}, "notes_on_the_results": {"notes": ["Its heat of solution on Ru is −4.88 eV, counted from antiferromagnetic bcc Cr (space group Im-3m), so dissolving it gives off heat. That is for the growth of the host that favours the solute most, with a chemical potential, counted from the element at 0 K, of −1.27 eV for Ru, in equilibrium with solid Sr₅Ru₄O₁₅ (structure by analogy). It would be −1.22 eV on Sr, 3.21 eV on O2 and 3.27 eV on O1, in the growth that favours each. So those differences aren't site preferences. In a growth in which the host is poorest in Ru, the Cr prefers the site of Ru to that of Sr by 3.66 eV. In a growth in which the host is poorest in Sr, the Cr prefers the site of Ru to that of Sr by 3.66 eV. In a growth in which the host is poorest in O, the Cr prefers the site of Ru to that of Sr by 3.61 eV. At saturation the heat on Ru is 0.13 eV, with chemical potentials, counted from the elements at 0 K, of −3.75 eV for Cr and 0.00 eV for Ru, in equilibrium with solid Sr₂CrRuO₆ from our own calculations. That heat depends on how stable solid Sr₂CrRuO₆ really is, for which only a predicted structure was used. The higher that is, the less dissolves. r²SCAN puts the magnetic metal Cr too low in energy beside many of its compounds, so a heat that is counted from it may be some tenths of an eV too high, above all where the solute loses its moment.", "Relaxing moves the nearest atoms: 6 O by 0.02 Å inwards on average. By the cell's stress and the host's bulk modulus, each atom of Cr would shrink the crystal by 3.6 Å³, or 30% of a mean atom's volume. The Cr has a moment of 2.22 μB, against the host's. It changes the crystal's net moment by −4.00 μB.", "With the Cr on O1, a check fails. Of the 35 atoms over 5.0 Å away, it moves 1 by more than the 0.5 Å that is allowed. The largest such move is O's 0.51 Å, so the supercell may be too small for it, or the crystal unstable. That bears on no value, but does on any figure above for that site or pair.", "The remaining notes are on the crystal's structure and ground state.", "The ground state leaves out spin–orbit coupling, which is strong on Ru, and can change or remove the moments, and with them the order and any gap."]}, "run_times": {"this_property": ["Choice of a supercell: 3 s on 16 vCPUs (AMD EPYC).", "r²SCAN single point (20 atoms, 576 k-points, spin-polarised): 87 s on 4 vCPUs (Intel Xeon 6975P-C).", "r²SCAN single point, 13 runs (spin-polarised): from 32 s (20 atoms, 576 k-points) to 8.2 min (80 atoms, 144 k-points) on 16 vCPUs (AMD EPYC), summing to 36 min.", "r²SCAN single point (80 atoms, 144 k-points, spin-polarised): 8.7 min on 32 vCPUs (AMD EPYC).", "r²SCAN relaxation in a fixed cell, 8 runs (80 atoms, 16 k-points, spin-polarised): from 86 s (4 steps) to 5.8 min (14 steps) on 16 vCPUs (AMD EPYC), summing to 24 min.", "Together these used 21 vCPU-hours.", "Its runs, timed or not, include those on the perfect crystal, but not any shared ones behind its elements' energies and its competing phases."]}}